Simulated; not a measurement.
{"property": "adsorption energy", "adsorbate": "SiH3(NMe2)", "adsorbate_name": "(dimethylamino)silane", "adsorbate_formula": "C2H9NSi", "surface": "bare monoclinic HfO₂(-111)", "series": ["Adsorption of the dimethylaminosilanes on bare monoclinic HfO₂(-111), changing the number of amino groups", "Adsorption of the monoaminosilanes on bare monoclinic HfO₂(-111), changing the amino group", "Adsorption of SiH3(NMe2) on bare oxides, changing the oxide", "Adsorption of SiH3(NMe2) on bare HfO₂, changing its form and face", "Adsorption of SiH3(NMe2) on monoclinic HfO₂(-111), changing how the surface is ended"], "definition": "The energy of the slab with one adsorbate, less those of the relaxed clean slab and the free adsorbate, so that a negative one means binding. It has no zero-point, thermal or spin–orbit term.", "method": "Plane-wave PAW DFT, with a dipole correction and Gaussian smearing of 0.01 eV, extrapolated to none. r²SCAN+rVV10 relaxed the slabs at a cutoff of 570 eV with the Γ point. rev-vdW-DF2, RPBE-D3, HSE06-D3 and ωB97M-V are self-consistent single points on those structures, at 510 eV (570 for ωB97M-V). D3 is the dftd3 library's, with zero damping for RPBE and Becke–Johnson damping for HSE06. The free adsorbate is in a box, at Γ, relaxed from a conformer that the learned potential OrbMol chose. The DFT code's cutoffs are the middle of a smooth edge, and its single points have its search for lower electronic states. The slab's runs have no spin, and that with the adsorbate was tested for a magnetic state.", "slab": "The slab was cut from the bulk crystal, with 3 trilayers, of which the lowest is held. Its back is bare and relaxed. Its cell has 72 O and 36 Hf, and one adsorbate on one side, which is 0.76 per nm².", "search": "The learned potential PET-MAD with D3 and another learned potential proposed poses from 240 starts and 48 further moves. DFT took a few steps in 10 trials, and went on to relax 4. The search was for the whole molecule, and didn't look for its reactions, whose products may lie much lower. Starts were put in contact, so a barrier may lie between the gas and a structure here.", "known_errors": "Against 25 measured energies of small molecules on bare MgO, TiO₂ and ZnO, r²SCAN+rVV10 passed our check. It missed them by 0.12 eV on average (20% of their mean), always binding too strongly, and changes between like cases by 0.08 eV (23%). The other methods' errors in the energies were 9% in rev-vdW-DF2, 17% in RPBE-D3, 24% in HSE06-D3 and 19% in ωB97M-V. None of those adsorbates had Si, so this case counts as unchecked. In 76 adsorptions of molecules on silicon and, less often, its oxide and nitride, mostly weak ones, the mean differences from our values corrected to CCSD(T) were 8% (0.05 eV) for r²SCAN+rVV10, 10% for rev-vdW-DF2, 12% for ωB97M-V, 15% for RPBE-D3 and 17% for HSE06-D3. In 70 random cases, two searches that were at least as thorough as this one differed by over 0.05 eV in five (by up to 1.2 eV, or about 50%), and in a sixth only one of them found a minimum with the molecule whole. So a lower structure is missed in a few per cent or more. In 25 cases, 1.3 to 2 times the area moved the energy by 0.02 eV on average (1%), and 0.19 at most. In 27 cases on nine crystalline faces, a slab half as thick again moved it by 0.01 eV on average (1%) and 0.08 at most, but on rutile TiO₂(110) the thickness moved it by up to 0.3 eV (12%).", "adsorption_energy_eV": {"r²SCAN+rVV10": -1.87, "rev-vdW-DF2": -1.45, "RPBE-D3": -1.27, "HSE06-D3": -2.05, "ωB97M-V": -1.9}, "agreement": "The 5 functionals agree on the sign. They span 0.78 eV, or 42% of r²SCAN+rVV10's value.", "log10_of_the_desorption_rate_per_s": {"about": "Only an estimate, which takes the binding energy for the barrier. Its prefactor of 1e16 per second is assumed, and could be off by two or three powers of ten. Each 0.1 eV of error in the energy is about another, and r²SCAN+rVV10 mostly binds too strongly, so the true rate is probably higher, and may lie outside the range. A reaction may come first.", "150 °C": {"r²SCAN+rVV10": -6, "range_over_the_functionals": [-8, 1]}, "300 °C": {"r²SCAN+rVV10": 0, "range_over_the_functionals": [-2, 5]}}, "in_r²SCAN+rVV10": {"geometry": {"about": "A bond here is a distance within 0.4 Å of the sum of two covalent radii, or 0.3 Å with H.", "binding": "Its N is bonded to 1 Hf of the surface; 2 of its H are each bonded to 1 Hf of the surface; its Si is bonded to 2 O of the surface.", "bonds_to_the_surface": {"adsorbate N (which had bonds to 2 C and 1 Si) to surface Hf (which had bonds to 6 O)": {"ang": [2.37], "bond_index_ICOBI": [0.44]}, "adsorbate H (which had bonds to 1 Si) to surface Hf (which had bonds to 6 O)": {"ang": [1.98, 2.03], "bond_index_ICOBI": [0.31, 0.26]}, "adsorbate Si (which had bonds to 3 H and 1 N) to surface O (which had bonds to 2 Hf)": {"ang": [1.81], "bond_index_ICOBI": [0.54]}, "adsorbate Si (which had bonds to 3 H and 1 N) to surface O (which had bonds to 3 Hf)": {"ang": [1.92], "bond_index_ICOBI": [0.34]}}, "height_of_its_lowest_Si_over_the_outermost_O_ang": 0.79, "its_most_changed_bonds_free_and_adsorbed_ang": {"Si–N": [[1.717, 1.959]], "Si–H": [[1.483, 1.604], [1.496, 1.591], [1.483, 1.496]], "C–N": [[1.45, 1.479], [1.45, 1.476]]}, "angles_free_and_adsorbed_deg": {"at its bonded N": [[112.9, 120.3, 120.3], [105.5, 111.1, 111.1]]}, "largest_move_in_the_slab_but_for_H_ang": {"O": 0.38}, "shortest_distance_to_its_periodic_images_ang": 7.84}, "parts_of_the_energy_eV": {"straining_the_slab": 1.71, "straining_the_adsorbate": 2.52, "joining_the_two_in_those_shapes": -6.1}, "rVV10's_term_within_the_whole_eV": -0.54, "bader_charges_e": {"net_on_the_adsorbate's_atoms": 0.29, "at_its_closest_bonds_before_and_after": {"adsorbate N (which had bonds to 2 C and 1 Si)": [-1.54, -1.38], "adsorbate H (which had bonds to 1 Si)": [-0.7, -0.67], "surface Hf (which had bonds to 6 O)": [2.69, 2.71], "surface O (which had bonds to 2 Hf)": [-1.25, -1.45]}}, "dipole_of_the_free_adsorbate_debye": 1.03, "shift_of_the_vacuum_level_on_adsorption_eV": -0.05, "other_relaxed_structures": [{"binding": "Its N is bonded to 1 Hf of the surface; its Si is bonded to 1 O of the surface; 1 of its H is bonded to 1 Hf of the surface.", "closest_bonds": ["adsorbate N (which had bonds to 2 C and 1 Si) to surface Hf (which had bonds to 6 O), 2.32 Å", "adsorbate Si (which had bonds to 3 H and 1 N) to surface O (which had bonds to 2 Hf), 1.72 Å"], "energy_from_the_same_zero_eV": -1.79}, {"binding": "Its N is bonded to 1 Hf of the surface; its Si is bonded to 1 O of the surface.", "closest_bonds": ["adsorbate N (which had bonds to 2 C and 1 Si) to surface Hf (which had bonds to 6 O), 2.24 Å", "adsorbate Si (which had bonds to 3 H and 1 N) to surface O (which had bonds to 2 Hf), 1.70 Å"], "energy_from_the_same_zero_eV": -1.73}, {"binding": "It is split into C2H8NSi (bonded to the surface's Hf and O) and H (bonded to the surface's Hf). Within the adsorbate 1 Si–H bond opened.", "energy_from_the_same_zero_eV": -1.86}], "structure": {"about": "In Å, from the slab's nearest atom, with z along the outward normal.", "cell_ang": [[11.87, 0.0, 0.0], [-4.945, 11.033, 0.0], [0.0, 0.0, 30.0]], "adsorbate": ["Si -0.23 1.62 0.77", "H -1.74 1.11 0.89", "H 0.10 1.27 2.18", "H 1.23 2.20 0.50", "C 0.06 4.27 1.77", "N -0.95 3.40 1.13", "C -2.08 3.34 2.09", "H 0.35 3.85 2.75", "H -0.33 5.28 1.92", "H 0.96 4.36 1.16", "H -1.76 2.87 3.03", "H -2.42 4.35 2.32", "H -2.90 2.77 1.67"], "nearest_atoms_of_the_slab": ["O 0.00 0.00 0.00", "O -0.53 2.13 -1.06", "Hf -1.95 0.53 -1.00", "Hf 1.49 2.77 -1.43", "O -2.96 2.42 -0.63", "Hf -1.71 4.02 -1.03", "O 0.32 4.53 -1.24", "O 3.43 2.37 -0.67", "O 0.43 7.03 -0.03", "O 1.88 0.79 -1.98", "O -2.98 -1.29 -0.55", "O -2.31 6.11 -0.51", "Hf 1.50 6.22 -1.47", "O 3.37 6.14 -0.48", "O -5.83 3.41 -0.04", "Hf 3.91 0.33 -1.20", "O -3.65 0.60 -2.22", "Hf 0.88 -1.11 -1.47", "Hf -4.80 2.58 -1.50", "O 2.67 4.35 -2.17", "O -0.86 -0.34 -2.47", "O 2.72 -1.21 -0.48"]}}, "orbital_levels_from_the_vacuum_eV": {"about": "A thin slab's edges differ from a thick crystal's, and may be those of either face. An empty level within 1.2 eV of the vacuum is left out.", "r²SCAN+rVV10": {"clean_slab_over_the_whole_zone": {"highest_filled": -6.84, "lowest_empty": -2.36}, "free_adsorbate": {"highest_filled": -5.36}, "clean_slab_on_the_mesh": {"highest_filled": -6.86, "lowest_empty": -2.3}, "with_the_adsorbate_on_the_mesh": {"highest_filled": -6.41, "lowest_empty": -2.27, "shares_of_those_on_the_adsorbate": [0.79, 0.02]}}, "HSE06": {"clean_slab_over_the_whole_zone": {"highest_filled": -7.52, "lowest_empty": -1.91}, "free_adsorbate": {"highest_filled": -6.06}, "with_the_adsorbate_on_the_mesh": {"highest_filled": -7.02, "lowest_empty": -1.84, "shares_of_those_on_the_adsorbate": [0.79, 0.03]}}}, "runs_below": "They are those on the slab with its adsorbate, and any that ran out of memory. The references' had like inputs, and are left out with their warnings. The first steps were stopped after six on purpose, which the DFT code can call a failure.", "run_times": ["relaxations with a learned potential, and not DFT (121 atoms): 38 s on one shared H100.", "search for poses with the learned potential PET-MAD-S 1.6.0 and D3 (121 atoms): 1,368 s on 16 vCPUs (AMD EPYC).", "r²SCAN+rVV10 first steps from several poses in the DFT code, 3 runs (121 atoms): 395 to 897 s each on 8 vCPUs (AMD EPYC).", "r²SCAN+rVV10 relaxation, 4 runs (121 atoms): 91 to 286 s each on 8 vCPUs (AMD EPYC, Intel Xeon).", "run in the DFT code that needed more memory, 4 runs: 376 to 574 s each on 8 vCPUs (Intel Xeon).", "r²SCAN+rVV10 single point, 4 runs (121 atoms): 214 to 366 s each on 16 vCPUs (AMD EPYC, Intel Xeon).", "rev-vdW-DF2 and RPBE single points (121 atoms): 102 s on 8 vCPUs (AMD EPYC).", "HSE06 single point (121 atoms): 18 s on one H200.", "ωB97M-V single point (121 atoms): 35 s on one H200."]}